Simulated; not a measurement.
{"formula": "MnCo5Ga6", "space_group": "Immm", "property": "orbital make-up of the electronic states", "method": {"name": "r²SCAN, with Löwdin's projections of the states", "program": "our DFT code", "known_error": "In our tests on 61 crystals, our DFT code and VASP agreed within 0.05 eV on a centre and 1 point on a share nine times in ten, but another choice of orbitals often changes a share by 10 to 60% of itself, and typically moves a centre by 0.1 eV, or by 0.3 for an early metal's d and 0.7 for a metal's p."}, "notes": ["Our DFT code projects the states on free atoms' orbitals, made orthogonal by Löwdin's method, and our own script averages over energy, so counts and shares are approximate.", "A shell's centre is the mean energy of the middle 80% of its filled states, over all its element's atoms, and its marks are the means around their 10% and 90% points. Its count includes its share of the bonds, so a formally empty shell has one too.", "Energies are from the Fermi level, and states are counted down to −12 eV, or −17 for Ga 4s and Ga 4p. A shell may have gaps between its marks, so its centre is a mean and needn't be a level. Weight in a distant band can pull a mark far out, and the centre too.", "Densities of states are of both spins, and are converged to about 5%, except beside narrow peaks and in dips. Those at the Fermi level are averaged over about 0.1 eV, so beside a steep edge they take in its tail.", "The rest of the states lies in shells that aren't named, such as most elements' outer s, or in no orbital, as between the atoms. Most metals' empty p shells aren't projected on, so their neighbours' counts and shares take in part of that weight.", "The remaining notes are on the crystal's structure and ground state.", "r²SCAN puts the magnetic metals Cr, Fe and Co too low in energy beside many of their compounds, so one that has been made can seem unstable, most of all where that element is among its competing phases.", "r²SCAN can give a metal moments that are too large, or that the real one lacks, and can choose the wrong order."], "structure": {"cell": {"a": 4.052, "b": 5.873, "c": 12.152}, "sites": [["Mn", "2a", 0, 0, 0], ["Co", "2d", 0.5, 0, 0.5], ["Co", "4i", 0, 0, 0.3302], ["Co", "4j", 0.5, 0, 0.1579], ["Ga", "4h", 0, 0.2327, 0.5], ["Ga", "8l", 0, 0.2595, 0.1714]], "relaxed_in": "r²SCAN", "starting_structure": "a calculated one from the Alexandria database"}, "values": {"filled_shells": {"Mn 3d": {"electrons_per_atom": 5.7, "centre_eV": -3.01, "lower_mark_eV": -5.0, "upper_mark_eV": -1.1}, "Co 3d": {"electrons_per_atom": 8.0, "centre_eV": -1.89, "lower_mark_eV": -4.0, "upper_mark_eV": -0.8}, "Ga 4s": {"electrons_per_atom": 1.1, "centre_eV": -7.83, "lower_mark_eV": -10.9, "upper_mark_eV": -4.2}, "Ga 4p": {"electrons_per_atom": 2.4, "centre_eV": -4.62, "lower_mark_eV": -9.2, "upper_mark_eV": -1.5}}, "states_at_the_fermi_level_per_eV_per_atom": 0.31, "mean_states_per_eV_per_atom_in_ranges_from_the_fermi_level": {"−1.5 to 0 eV": 1.1, "−0.3 to 0 eV": 0.38, "0 to 0.3 eV": 0.36, "0 to 1.5 eV": 0.52}, "shares_at_the_fermi_level_percent": {"Co 3d": 61, "Ga 4p": 19, "Mn 3d": 12, "Ga 4s": 2, "the rest": 5}, "states_at_the_fermi_level_per_eV_per_atom_of_its_element": {"Mn 3d": 0.45, "Co 3d": 0.46, "Ga 4s": 0.014, "Ga 4p": 0.12}}, "ground_state": {"method": "r²SCAN", "program": "our DFT code", "energy_above_hull_meV_per_atom": 42, "magnetic_order": "antiferromagnetic"}, "notes_on_the_results": {"notes": ["Within 1.5 eV of the Fermi level the density of states, per eV and atom and averaged over about 0.1 eV, is highest (2.09) at −1.45 eV. It stays above half of that from −2.03 to −0.78 eV, which reaches beyond those 1.5 eV. Within 1.5 eV of the Fermi level it is lowest (0.31) at +0.40 eV."]}, "run_times": {"this_property": ["Our DFT code, r²SCAN single point with density of states (24 atoms, 162 k-points, 1,056-point k-mesh for the density of states, spin-polarised): 3.5 min on 16 vCPUs (AMD EPYC)."]}}